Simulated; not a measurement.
{"film": "amorphous In–Ga oxide (In:Ga = 1:1)", "defect": "two H in an oxygen vacancy", "method": "Plane-wave PAW DFT in VASP 6.6.1, with the potentials In_d, Ga_d_GW, Zn, O and H, at 450 eV, in a periodic amorphous cell of about 72 metal atoms, made self-consistent at the one k-point (¼, ¼, ¼). Each run begins with a rough one in PBEsol, which in a charged cell gives a BRMIX warning, as it starts from neutral atoms. Every run is a single point at a structure that r²SCAN relaxed in our DFT code, in a cell that a learned potential had quenched. A defect's structure is a minimum from a search about one site. It needn't be the lowest there, nor its charge the stable one. The cell has one defect for about 100 O, and a uniform background cancels any charge. Its O are matched to the perfect film's by the least movement, which also names any vacant site, and a distance from the defect is from the nearest of that site and its H. r²SCAN and LAK are meta-GGAs, and HSE06 is a screened hybrid. A quadrupole coupling, as NMR sees it, is C_Q = eQV_zz/h, where V_zz is the largest principal value in size of the electric field gradient at the nucleus, with the atoms at rest and no spin. η is that tensor's asymmetry, from 0 to 1, and near 1 the sign of C_Q means little. Q is 2.85783 for ²H, −25.58 for ¹⁷O, 772 for ¹¹⁵In, 107 for ⁷¹Ga and 122 for ⁶⁷Zn, in mb (Pyykkö, Mol. Phys. 116, 1328, 2018), the last good to 8%. The cores are frozen, so their polarisation is left out. The atoms described are any H, any hydroxyl's O, the nearest metal to any H on metal and, where electrons are trapped, the nearby metal or pair of metals whose spheres gain most s electrons in r²SCAN. Beside an H, those must also match the metals that hold the electrons in our DFT code. If that leaves no O or no metal, the most changed one is added, which is that within 4 Å whose 1s level the defect moves most, up or down. In, Ga and Zn count as bonded to O within 2.65, 2.35 and 2.5 Å, and to H within 2.45, 2.2 and 2.25, and H to O within 1.3.", "film's_making": "The film is modelled by 8 cubic, periodic and stoichiometric cells of 180 atoms, with no surface and no hydrogen of their own. A learned potential cooled each from a melt, at 10 K/ps from 1,900 to 700 K, at no pressure. r²SCAN relaxed the cells to zero pressure, though a cube keeps a shear stress of about 1 GPa, and aged them: it put a vacancy (neutral, and +2) or a proton at each O, or a hydride beside each metal atom, relaxed, undid that and relaxed again, and kept any form that was over 0.04 eV lower with no O–O or metal–metal bond. A wider search can still find lower ones. A sputtered or ALD film isn't made so, and its structure may differ.", "known_errors": "Against PySCF's r²SCAN with all electrons in 11 small molecules, the gradients at In, Ga and Zn were on average 10 to 12% too small with the usual potentials, and 2 to 4% with semicore ones, which free the next s and p shells. With either they were about 4% too small at O, and 3% too large at H. In four cells of amorphous InGaZnO₄, semicore potentials raised In's by 10%, Ga's by 9% and Zn's by 4%. No value here is corrected for that. In five defects' cells with the usual potentials, a cutoff of 600 eV or four k-points moved an element's in r²SCAN by under 1% on average. No larger cell was tried, and no second code has repeated a film.", "lab_check": "Against seven measured couplings of Zn, Ga and O in crystalline oxides and hydroxides, r²SCAN's median miss was 20%, which misses our bar of 15%, LAK's 20% and HSE06's 18%. r²SCAN's were 20 to 26% too small at three Ga, 43% at the one Zn, and up to 17% too large at three O. With semicore potentials, which we tried afterwards, its median miss was 18%. We found none at In or H, or in a film.", "series": "Quadrupole couplings: pairs of H in oxygen vacancies in amorphous In–Ga oxide (In:Ga = 1:1)", "cell": {"name": "cell 8, site 73", "atoms_with_no_defect": "In36 Ga36 O108", "side_Å": 13.16, "film's_density_g/cm³": 6.02}, "charge": "0", "hydrogen_is": "two H on metals", "metals_about_the_vacant_site_in_the_perfect_film": "In2Ga", "atoms_within_4_Å_of_the_defect_or_described_below,_by_their_numbers_in_this_cell,_xyz_in_Å": "the vacant site: 0.38 -0.16 -0.33; H 179: 0.00 0.00 0.00; H 180: 1.15 0.71 -1.98; Ga 62: 0.79 -0.60 1.29; In 16: 1.68 -0.93 -1.94; In 12: -1.75 -0.53 -0.95; O 106: 1.57 -1.98 -0.07; O 162: -2.39 0.41 0.77; O 91: 1.06 1.34 -4.50; O 170: -0.14 0.58 2.54; Ga 46: 3.66 1.57 -1.47; O 95: 3.72 -0.17 -1.90; O 161: -0.69 -1.49 -2.52; O 96: -1.59 1.46 -2.28; O 121: 2.78 2.04 0.07; Ga 45: 1.85 2.89 -3.84; O 97: 0.18 3.33 -3.05; Ga 47: -0.74 1.81 -4.06; O 176: 0.16 3.04 0.47; O 89: -1.49 -2.70 -0.13; In 2: -1.23 2.17 1.83; O 166: 2.61 -0.41 1.89; O 99: 0.42 -1.98 2.46; O 83: 3.39 2.87 -2.79; In 35: -0.94 3.22 -1.26; O 137: 2.14 -2.51 -3.14; Ga 64: 3.03 1.35 1.81; In 5: -0.11 -3.52 1.21; In 8: 3.59 -2.11 0.66; Ga 58: -1.15 -1.40 -4.36; O 171: 0.42 -1.34 -5.29", "nuclei": [{"nucleus": "²H of atom 179", "is": "an H on metal", "neighbours_(and_how_many_O_each_metal_has)": "Ga at 1.63 Å (4 O), In at 2.06 Å (5 O); nearest O at 2.52 and 2.55 Å", "C_Q_MHz": {"r²SCAN": 0.069, "LAK": 0.071, "HSE06": 0.071}, "η": {"r²SCAN": 0.08, "LAK": 0.07, "HSE06": 0.09}}, {"nucleus": "²H of atom 180", "is": "an H on metal", "neighbours_(and_how_many_O_each_metal_has)": "In at 1.73 Å (4 O); nearest O at 2.60 and 2.72 Å", "C_Q_MHz": {"r²SCAN": 0.059, "LAK": 0.062, "HSE06": 0.06}, "η": {"r²SCAN": 0.14, "LAK": 0.15, "HSE06": 0.14}}, {"nucleus": "¹⁷O of atom 170", "is": "the most changed O within 4 Å", "neighbours_(and_how_many_O_each_metal_has)": "Ga at 1.86 Å (4 O), Ga at 1.95 Å (4 O), In at 2.06 Å (6 O)", "from_the_defect_Å": 2.61, "in_the_perfect_film": "Ga at 1.84 Å (4 O), Ga at 1.88 Å (4 O), In at 2.07 Å (6 O)", "moved_from_there_Å": 0.13, "in_the_perfect_film_in_r²SCAN": {"C_Q_MHz": 6.01, "η": 0.21}, "C_Q_MHz": {"r²SCAN": 5.96, "LAK": 5.54, "HSE06": 6.16}, "η": {"r²SCAN": 0.15, "LAK": 0.17, "HSE06": 0.15}}, {"nucleus": "⁷¹Ga of atom 62", "is": "the nearest metal to an H on metal", "neighbours": "O at 1.84, 1.92, 1.95 and 2.09 Å; H at 1.63 Å; nearest metal Ga at 3.02 Å", "from_the_defect_Å": 1.63, "in_the_perfect_film": "O at 1.83, 1.83, 1.84 and 1.89 Å; nearest metal Ga at 2.93 Å", "moved_from_there_Å": 0.25, "in_the_perfect_film_in_r²SCAN": {"C_Q_MHz": -16.0, "η": 0.91}, "C_Q_MHz": {"r²SCAN": -18.6, "LAK": -18.8, "HSE06": -18.7}, "η": {"r²SCAN": 0.69, "LAK": 0.67, "HSE06": 0.69}}, {"nucleus": "¹¹⁵In of atom 16", "is": "the nearest metal to an H on metal", "neighbours": "O at 2.04, 2.14, 2.17 and 2.51 Å; H at 1.73 Å; nearest metal Ga at 3.22 Å", "from_the_defect_Å": 1.73, "in_the_perfect_film": "O at 2.05, 2.11, 2.13, 2.15 and 2.37 Å; nearest metal In at 3.26 Å", "moved_from_there_Å": 0.47, "in_the_perfect_film_in_r²SCAN": {"C_Q_MHz": -260, "η": 0.72}, "C_Q_MHz": {"r²SCAN": -442, "LAK": -436, "HSE06": -461}, "η": {"r²SCAN": 0.23, "LAK": 0.23, "HSE06": 0.23}}], "other_atoms_within_4_Å": {"columns": "the atom (and its neighbours), its distance from the defect in Å, C_Q in MHz in the perfect film in r²SCAN, the same here in r²SCAN, LAK and HSE06, and η here in r²SCAN", "rows": ["In 12 (5 O and 1 H, was 6 O) 2.06 283 -293 -291 -311 0.98", "O 106 (In3Ga, was In3) 2.19 3.56 1.84 1.65 2.05 0.34", "O 162 (In2Ga) 2.55 5.55 5.82 5.43 6.06 0.27", "O 91 (InGa2) 2.60 4.47 5.60 5.31 5.77 0.51", "Ga 46 (4 O) 2.70 -18.9 -18.4 -18.4 -19.2 0.85", "O 95 (InGa2) 2.72 5.82 4.76 4.34 5.00 0.60", "O 161 (In3Ga) 2.78 -2.30 -2.58 -2.47 -2.68 0.77", "O 96 (In3Ga) 2.86 1.46 1.55 1.40 1.67 0.52", "O 121 (InGa2) 2.94 5.22 5.24 4.99 5.36 0.45", "Ga 45 (4 O) 2.95 19.2 19.8 19.9 20.6 0.35", "O 97 (InGa3, was InGa2) 2.99 -2.90 -2.65 -2.44 -2.82 0.63", "Ga 47 (5 O) 3.01 10.1 9.2 9.3 9.4 0.51", "O 176 (In3) 3.08 6.02 5.86 5.43 6.13 0.34", "O 89 (In4) 3.09 -1.62 -2.05 -1.93 -2.18 0.41", "In 2 (6 O) 3.10 179 204 204 214 0.61", "O 166 (In2Ga2, was InGa2) 3.15 4.05 3.62 3.43 3.75 0.44", "O 99 (In2Ga) 3.18 4.15 3.77 3.53 3.93 0.66", "O 83 (Ga3) 3.21 5.71 5.73 5.31 5.96 0.08", "In 35 (5 O) 3.34 -151 157 154 166 0.75", "O 137 (InGa2) 3.57 5.30 5.08 4.63 5.38 0.32", "Ga 64 (4 O) 3.72 17.4 19.2 19.1 -20.0 0.99", "In 5 (5 O) 3.73 -159 227 227 239 0.92", "In 8 (6 O) 3.88 -205 -189 -187 -200 0.81", "Ga 58 (5 O) 3.93 20.1 20.1 20.5 20.7 0.76", "O 171 (InGa2) 3.96 5.00 5.06 4.62 5.32 0.31"]}, "run_times": ["r²SCAN ground state, with core levels and field gradients, in VASP, 2 runs (180 to 181 atoms): 702 to 919 s each on 16 vCPUs (AMD EPYC, Intel Xeon).", "LAK ground state, with core levels and field gradients, in VASP (181 atoms): 921 s on 16 vCPUs (Intel Xeon).", "HSE06 ground state, with core levels and field gradients, in VASP (181 atoms): 2,727 s on 16 vCPUs (AMD EPYC)."]}